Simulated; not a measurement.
{"formula": "BaSrBiAt", "space_group": "R3m", "property": "orbital make-up of the electronic states", "method": {"name": "r²SCAN+rVV10, with Löwdin's projections of the states", "program": "our DFT code", "known_error": "In our tests on 61 crystals, our DFT code and VASP agreed within 0.05 eV on a centre and 1 point on a share nine times in ten, but another choice of orbitals often changes a share by 10 to 60% of itself, and typically moves a centre by 0.1 eV, or by 0.3 for an early metal's d and 0.7 for a metal's p."}, "notes": ["Our DFT code projects the states on free atoms' orbitals, made orthogonal by Löwdin's method, and our own script averages over energy, so counts and shares are approximate.", "A shell's centre is the mean energy of the middle 80% of its filled states, over all its element's atoms, and its marks are the means around their 10% and 90% points. Its count includes its share of the bonds, so a formally empty shell has one too.", "Energies are from the valence-band top, and states are counted down to −17 eV. A shell may have gaps between its marks, so its centre is a mean and needn't be a level. Weight in a distant band can pull a mark far out, and the centre too.", "The shares of the highest filled and the lowest empty state are means over any states that are degenerate with them. Those within 0.3 eV can differ, since a flatter band nearby can outweigh that state.", "The rest of the states lies in shells that aren't named, such as most elements' outer s, or in no orbital, as between the atoms. Most metals' empty p shells aren't projected on, so their neighbours' counts and shares take in part of that weight.", "The empty d shells of Ba and Sr are projected on for the shares, and not for the counts.", "The d shells of Ba and Sr are wide enough to take in part of the neighbours' states, so their weight in the filled states can be too high.", "These states are calculated without spin–orbit coupling, which would split At 6p, Ba 5p and Bi 6p, and could mix or swap the make-up of the band edges.", "The remaining notes are on the crystal's structure and ground state.", "Nearly all the compounds of At from which the hull is built are copies of like elements' compounds, so a missing competing phase is likelier than usual.", "Spin–orbit coupling, left out unless a result names it, is strong in At. In our r²SCAN tests it raised four astatides' formation energies by 0.2 eV per At atom, lowered KAtF₄'s by as much, and narrowed the astatides' gaps by up to 0.9 eV.", "The ground state's two gaps alone don't show whether spin–orbit coupling has inverted the bands.", "Without spin–orbit coupling, the gap in r²SCAN+rVV10 of a compound of Pb, Bi or Po can be far wider than the real one, as it is in PbTe and Bi₂Te₃.", "With spin–orbit coupling a gap in r²SCAN+rVV10 is usually too narrow, unless the bands are inverted, so it needn't be nearer the real one than the gap without."], "structure": {"cell": {"a": 5.023, "c": 24.458}, "sites": [["Ba", "3a", 0, 0, 0], ["Sr", "3a", 0, 0, 0.4756], ["Bi", "3a", 0, 0, 0.7423], ["At", "3a", 0, 0, 0.2344]], "relaxed_in": "r²SCAN+rVV10", "starting_structure": "a guess, made by putting other elements into another crystal's structure, with its cell estimated from like compounds, by learned potentials and a fit to DFT's volumes"}, "values": {"filled_shells": {"Ba 5p": {"electrons_per_atom": 6.0, "centre_eV": -13.49, "lower_mark_eV": -13.6, "upper_mark_eV": -13.4}, "Bi 6s": {"electrons_per_atom": 1.8, "centre_eV": -9.17, "lower_mark_eV": -9.3, "upper_mark_eV": -9.1}, "Bi 6p": {"electrons_per_atom": 5.0, "centre_eV": -0.59, "lower_mark_eV": -1.2, "upper_mark_eV": -0.2}, "At 6p": {"electrons_per_atom": 5.7, "centre_eV": -3.6, "lower_mark_eV": null, "upper_mark_eV": -3.2}}, "shares_within_0.3_eV_of_the_valence_band_top_percent": {"Bi 6p": 67, "Ba 5d": 16, "Sr 4d": 14, "At 6p": 1, "the rest": 2}, "shares_within_0.3_eV_of_the_conduction_band_bottom_percent": {"Ba 5d": 49, "Sr 4d": 36, "Bi 6p": 2, "Bi 6s": 1, "At 6p": 1, "the rest": 11}, "shares_of_the_highest_filled_state_percent": {"Bi 6p": 65, "Ba 5d": 15, "Sr 4d": 13, "At 6p": 5, "the rest": 1}, "shares_of_the_lowest_empty_state_percent": {"Ba 5d": 54, "Sr 4d": 41, "the rest": 5}}, "ground_state": {"method": "r²SCAN+rVV10", "program": "our DFT code", "energy_above_hull_meV_per_atom": 7, "magnetic_order": "none"}, "notes_on_the_results": {"notes": ["Part of At 6p lies far down, among the s bands, which pull its lower mark down to −4.0 eV, so that isn't given as a value.", "The highest energy at which Ba 5p holds most of the states is −13.40 eV, and the next band begins 4.05 eV above that."]}, "run_times": {"this_property": ["Our DFT code, r²SCAN+rVV10 single point with density of states, 2 runs (4 atoms, 6×6×6 k-mesh, 13×13×13 k-mesh for the density of states): 29 to 44 s each on 16 vCPUs (Intel Xeon).", "Of these, the runs added for the analysis of the shells (methods run: r²SCAN+rVV10) used 7.7 vCPU-minutes.", "Of these, the runs added for the analysis of the band edges (methods run: r²SCAN+rVV10) used 12 vCPU-minutes.", "A calculation may also rest on runs that weren't added for it."]}}